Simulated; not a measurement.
{"formula": "NaFeNbSe3", "space_group": "P2_1/m", "property": "effective masses", "method": {"name": "r²SCAN without spin–orbit coupling or phonons, as the bare bands' conductivity masses, averaged over each edge's carriers at 300 K", "program": "The DFT code and BoltzTraP2 26.3.1", "known_error": "We have no test on magnets, whose masses depend strongly on the functional."}, "notes": ["A carrier's mass is the harmonic mean over directions.", "The distance to the next band is the least at one k-point, among the states within 0.1 eV of the edge.", "The moments are held in their order, which a real crystal may have lost at 300 K. Another order, even of nearly the same energy, can halve or double a heavy mass.", "The remaining notes are on the crystal's structure and ground state.", "r²SCAN's large moments can open a gap in a chalcogenide or pnictide of Fe, Co or Ni that is really a metal, as FeSe is, though a real gap may also be over twice as wide.", "r²SCAN can choose the wrong magnetic order, or give one to a crystal that really has none.", "r²SCAN puts the magnetic metals Cr, Fe and Co too low in energy beside many of their compounds, so this crystal's energy above the hull may be too high."], "caution": "Some of these results are doubtful; see the notes after them.", "values": {"electron_mass_mₑ": 0.7, "electron_masses_by_direction_mₑ": {"along b": 0.25, "at 2° from the normal to the bc plane": 3.9, "at 2° from c": 14}, "electron_density_of_states_mass_mₑ": 1.8, "effective_density_of_conduction_states_at_300_K_per_cm3": 5.9e+19, "distance_to_the_next_conduction_band_of_its_spin_eV": 0.09, "hole_mass_mₑ": 1.2, "hole_masses_by_direction_mₑ": {"along b": 0.44, "at 4° from [101]": 6.0, "at 16° from [10−1]": 31}, "hole_density_of_states_mass_mₑ": 4.7, "effective_density_of_valence_states_at_300_K_per_cm3": 2.5e+20, "distance_to_the_next_valence_band_of_its_spin_eV": 0.04}, "structure": {"cell": {"a": 7.805, "b": 3.641, "c": 9.536, "beta": 111.35}, "sites": [["Na", "2e", 0.2362, 0.25, 0.2201], ["Fe", "2e", 0.4177, 0.25, 0.8985], ["Nb", "2e", 0.7938, 0.25, 0.3178], ["Se", "2e", 0.427, 0.25, 0.6497], ["Se", "2e", 0.7602, 0.25, 0.0369], ["Se", "2e", 0.938, 0.25, 0.6275]], "relaxed_in": "r²SCAN", "starting_structure": "a calculated one from the Open Quantum Materials Database"}, "ground_state": {"method": "r²SCAN", "program": "dft", "energy_above_hull_meV_per_atom": 21, "magnetic_order": "antiferromagnetic", "kind_of_order_is_decided_in_this_method": false}, "notes_on_the_results": {"notes": ["HSE06 puts a band edge in another valley, so the masses may differ from these.", "The gap of these bands, 0.38 eV, is well under HSE06's, 0.84, but HSE06 can overstate the gaps of such compounds, so either may be the nearer.", "The real crystal may be a metal, without these band edges.", "The magnetic cell is twice as large as the crystal's primitive cell. That folds the bands, so the next band can be the same one, brought from another wavevector.", "The remaining notes are on the crystal's structure and ground state.", "The magnetic order is undecided, since the lowest states are too close to rank with confidence.", "The gap depends on the order: in r²SCAN and on the same k-points, another state, with a net moment of 2.0 μB per formula unit, has no gap."]}, "run_times": {"this_property": ["r²SCAN single point with band energies, 7 runs (24 atoms, 192 k-points, spin-polarised): from 80 s (bands at 1 k-point) to 7.1 min (bands at 236 k-points) on 16 vCPUs, summing to 24 min.", "BoltzTraP2, band interpolation and Boltzmann transport (24 atoms, 16 bands, 677 irreducible k-points): 24 s on 4 vCPUs (AMD EPYC).", "Together these used 6.4 vCPU-hours."]}}